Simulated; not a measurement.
{"formula": "V6O5F19", "space_group": "P1", "property": "electric field gradients and quadrupole couplings", "method": {"name": "r²SCAN+U+rVV10 (U = 1 eV on V)", "program": "dft", "known_error": "In our tests on 74 crystals, none a known magnet or with a U, 83 quadrupole couplings lay typically 10% from the measured ones, but small ones can be far off, and in four salts with nearly degenerate d orbitals Fe's Mössbauer splittings were mostly 1.6 to 3 times too large."}, "notes": ["The gradients are for atoms at rest. Vzz is the tensor's principal value of largest size. A coupling is the size of eQVzz/h, for the isotope's tabulated quadrupole moment Q (Stone, IAEA, INDC(NDS)-0833, 2021). A site's number counts its element's sites in the structure's order.", "The gradients are those of the magnetic state, whose order, uneven filling of the orbitals or slight distortion can give a site a gradient or an asymmetry that the structure's symmetry forbids. Where it makes a site's atoms differ, the largest is given. An NQR line leaves out the hyperfine field of that order, which would split it.", "The remaining notes are on the crystal's structure and ground state.", "In our tests on five chlorides and bromides, the gap in r²SCAN with a U was up to 1.5 eV too narrow. We have tested no fluoride, whose gap may be several eV too narrow.", "r²SCAN+U+rVV10 can choose the wrong magnetic order, or give one to a crystal that really has none.", "A U can give moments to a compound with one d electron that really has none, as it does the metal SrVO₃, and VO₂, whose ions really pair."], "caution": "Some of these results are doubtful; see the notes after them.", "structure": {"cell": {"a": 5.477, "b": 5.464, "c": 12.217, "alpha": 77.1, "beta": 89.86, "gamma": 88.96}, "sites": [["V", "1a", 0, 0, 0], ["V", "1a", 0.0299, 0.3085, 0.3331], ["V", "1a", 0.1571, 0.6742, 0.6663], ["V", "1a", 0.5028, 0.5509, 1.0001], ["V", "1a", 0.556, 0.8343, 0.3331], ["V", "1a", 0.6602, 0.2251, 0.6664], ["O", "1a", 0.2908, 0.7566, 1.0003], ["O", "1a", 0.3695, 0.4688, 0.6661], ["O", "1a", 0.7915, 0.7995, -0.0003], ["O", "1a", 0.8242, 0.1064, 0.3331], ["O", "1a", 0.8688, 0.4257, 0.6664], ["F", "1a", 0.0749, 0.6221, 0.8071], ["F", "1a", 0.0814, 0.292, 0.4748], ["F", "1a", 0.0833, 0.9566, 0.1405], ["F", "1a", 0.3226, 0.9464, 0.6666], ["F", "1a", 0.3278, 0.6027, 0.3331], ["F", "1a", 0.3371, 0.2788, 1.0001], ["F", "1a", 0.3067, 0.0958, 0.3335], ["F", "1a", 0.5765, 0.1296, 0.8067], ["F", "1a", 0.5826, 0.7961, 0.4771], ["F", "1a", 0.5875, 0.4619, 0.1407], ["F", "1a", 0.5766, 0.2684, 0.526], ["F", "1a", 0.5816, 0.9409, 0.1892], ["F", "1a", 0.5848, 0.6027, 0.8593], ["F", "1a", 0.8194, 0.5916, 0.3329], ["F", "1a", 0.8275, 0.945, 0.6669], ["F", "1a", 0.8327, 0.2801, -0.0004], ["F", "1a", 1.0734, 0.7644, 0.5256], ["F", "1a", 1.0818, 0.4327, 0.1914], ["F", "1a", 1.0839, 0.0959, 0.8598]], "relaxed_in": "r²SCAN+U+rVV10 (U = 1 eV on V)", "starting_structure": "a calculated one from the Materials Project"}, "values": {"sites": {"V1": {"Vzz_1e21_V_per_m2": -7.44, "asymmetry": 0.8, "Vzz_axis": "at 90° to its shortest bond (to O)", "isotope": "51V", "quadrupole_coupling_size_MHz": 9.35, "highest_NQR_line_MHz": 1.87}, "V2": {"Vzz_1e21_V_per_m2": 9.4, "asymmetry": 0.85, "Vzz_axis": "at 90° to its shortest bond (to O)", "isotope": "51V", "quadrupole_coupling_size_MHz": 11.8, "highest_NQR_line_MHz": 2.33}, "V3": {"Vzz_1e21_V_per_m2": -7.67, "asymmetry": 0.87, "Vzz_axis": "at 90° to its shortest bond (to O)", "isotope": "51V", "quadrupole_coupling_size_MHz": 9.65, "highest_NQR_line_MHz": 1.9}, "V4": {"Vzz_1e21_V_per_m2": -7.66, "asymmetry": 0.87, "Vzz_axis": "at 90° to its shortest bond (to O)", "isotope": "51V", "quadrupole_coupling_size_MHz": 9.63, "highest_NQR_line_MHz": 1.9}, "V5": {"Vzz_1e21_V_per_m2": 4.25, "asymmetry": 0.5, "Vzz_axis": "at 89° to its shortest bond (to F)", "isotope": "51V", "quadrupole_coupling_size_MHz": 5.34, "highest_NQR_line_MHz": 1.11}, "V6": {"Vzz_1e21_V_per_m2": -7.46, "asymmetry": 0.79, "Vzz_axis": "at 90° to its shortest bond (to O)", "isotope": "51V", "quadrupole_coupling_size_MHz": 9.38, "highest_NQR_line_MHz": 1.88}, "O1": {"Vzz_1e21_V_per_m2": -4.02, "asymmetry": 0.36, "isotope": "17O", "quadrupole_coupling_size_MHz": 2.49, "highest_NQR_line_MHz": 0.729}, "O2": {"Vzz_1e21_V_per_m2": -4.02, "asymmetry": 0.35, "isotope": "17O", "quadrupole_coupling_size_MHz": 2.49, "highest_NQR_line_MHz": 0.729}, "O3": {"Vzz_1e21_V_per_m2": -4.13, "asymmetry": 0.26, "isotope": "17O", "quadrupole_coupling_size_MHz": 2.56, "highest_NQR_line_MHz": 0.757}, "O4": {"Vzz_1e21_V_per_m2": -4.22, "asymmetry": 0.21, "isotope": "17O", "quadrupole_coupling_size_MHz": 2.61, "highest_NQR_line_MHz": 0.777}, "O5": {"Vzz_1e21_V_per_m2": -4.12, "asymmetry": 0.26, "isotope": "17O", "quadrupole_coupling_size_MHz": 2.55, "highest_NQR_line_MHz": 0.755}, "F1": {"Vzz_1e21_V_per_m2": 8.7, "asymmetry": 0.44}, "F2": {"Vzz_1e21_V_per_m2": 7.57, "asymmetry": 0.81}, "F3": {"Vzz_1e21_V_per_m2": 8.61, "asymmetry": 0.42}, "F4": {"Vzz_1e21_V_per_m2": 10.6, "asymmetry": 0.01}, "F5": {"Vzz_1e21_V_per_m2": 11.8, "asymmetry": 0.29}, "F6": {"Vzz_1e21_V_per_m2": 10.6, "asymmetry": 0.01}, "F7": {"Vzz_1e21_V_per_m2": 14.9, "asymmetry": 0.03}, "F8": {"Vzz_1e21_V_per_m2": 8.59, "asymmetry": 0.41}, "F9": {"Vzz_1e21_V_per_m2": 5.13, "asymmetry": 0.5}, "F10": {"Vzz_1e21_V_per_m2": 8.73, "asymmetry": 0.45}, "F11": {"Vzz_1e21_V_per_m2": 8.57, "asymmetry": 0.42}, "F12": {"Vzz_1e21_V_per_m2": 5.1, "asymmetry": 0.48}, "F13": {"Vzz_1e21_V_per_m2": 8.72, "asymmetry": 0.43}, "F14": {"Vzz_1e21_V_per_m2": 14.8, "asymmetry": 0.01}, "F15": {"Vzz_1e21_V_per_m2": 11.0, "asymmetry": 0.06}, "F16": {"Vzz_1e21_V_per_m2": 11.0, "asymmetry": 0.06}, "F17": {"Vzz_1e21_V_per_m2": 8.71, "asymmetry": 0.45}, "F18": {"Vzz_1e21_V_per_m2": 7.62, "asymmetry": 0.82}, "F19": {"Vzz_1e21_V_per_m2": 8.6, "asymmetry": 0.41}}}, "ground_state": {"method": "r²SCAN+U+rVV10", "program": "dft", "energy_above_hull_meV_per_atom": 15, "magnetic_order": "antiferromagnetic"}, "notes_on_the_results": {"notes": ["By Löwdin's projections, V2's d orbitals hold 3.01 electrons, and dxy + dx²−y² − (dxz + dyz)/2 − dz² is +0.27, with z along the axis of Vzz; V3's d orbitals hold 3.02 electrons, and dxy + dx²−y² − (dxz + dyz)/2 − dz² is +0.05, with z along the axis of Vzz; V4's d orbitals hold 3.02 electrons, and dxy + dx²−y² − (dxz + dyz)/2 − dz² is +0.05, with z along the axis of Vzz. These counts move charge from anions to cations, so they compare only between sites with like neighbours, and to about 0.03 electron. A positive imbalance makes Vzz more positive, but uneven p orbitals, which aren't counted, often outweigh it.", "Where the asymmetry is near 1, Vzz's sign and axis say little.", "The remaining notes are on the crystal's structure and ground state.", "The crystal's relaxation moved far from the starting structure.", "The electrons with a U may settle in several states, and this is the lowest that a search found in this cell."]}, "run_times": {"this_property": ["r²SCAN+U+rVV10 single point with electric field gradients (60 atoms, 64 k-points, spin-polarised): 9.8 min on 16 vCPUs (AMD EPYC).", "r²SCAN+U+rVV10 single point (60 atoms, 64 k-points, spin-polarised): 12 min on 16 vCPUs (AMD EPYC).", "Together these used 5.7 vCPU-hours."]}}